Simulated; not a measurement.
{"material": "amorphous SiO₂/largely crystalline HfO₂ with an oxide layer of Bi", "family": "dipole layers between amorphous silica and largely crystalline hafnia", "design": {"dopant": "Bi", "codopant": null, "share": 50}, "added_cations_1e14_per_cm2": {"Bi": 7.26}, "method": "Learned potentials made this structure. NEP89 quenched the two films, and PET-MAD relaxed them, and then, with every mass set to 25 u, melted the middle of the stack at 5000 K, held it at 3200 K for 4.5 ps, cooled it to 1400 K in 9 ps and then to 100 K, and relaxed it. r²SCAN at 500 eV (PAW, Γ point, dipole correction) then relaxed it for up to 12 steps, towards 0.12 eV/Å. Atoms tagged 0 stayed where the potentials put them, and those tagged 2 moved as one body. The undoped stacks' and crystalline oxides' values were calculated beforehand in the DFT code, with the same PAW files. A threshold shift is the vacuum step of a blank, which is the same stack with a layer of HfO₂, less this stack's.", "check_against_measurements": "This method missed its check: for six elements, differences between mean shifts were 0.32 V off, where 0.25 was allowed and predicting no change gives 0.44. That supports a large change's direction, and not its size. The other quantities are unchecked. No measured shift was compared for Bi.", "limits": "There is no silicon channel, gate metal or fixed charge, and the layer was put at the interface by hand. The potentials have no explicit long-range electrostatics. PET-MAD's energies favour large dipoles more than r²SCAN's do, so it probably exaggerates differences between layers. The slab's free faces can set its gap. The melt's height is fixed by an assumed volume for each oxide, which the added thickness mostly repeats.", "note": "This is one small glass. Its step scatters from glass to glass by 0.6 to 1.2 V, depending on the layer, so only the mean of many is a prediction. A state's shares are as the DFT code divides it among the atoms, and another division would give other shares.", "zero_of_the_shifts": "The blank only adds HfO₂ to HfO₂, which should shift nothing, yet its vacuum step lies 0.26 ± 0.05 V from that of the stack with no layer, for an unknown cause. So the zero of these shifts is unsure by about that much, and those from the blank were mostly more negative than the measured ones.", "threshold_shift_of_all_cells_V": {"mean": -0.673, "standard_error": 0.064, "cells": 128, "mean_from_the_stack_with_no_layer": -0.408}, "r2SCAN": {"vacuum_step_hafnia_less_silica_eV": -1.578, "slab_gap_eV": 3.306, "highest_filled_state_shares": {"Si": 0.01, "O": 0.77, "Hf": 0.01, "Bi": 0.2}, "lowest_empty_state_shares": {"Si": 0.0, "O": 0.47, "Hf": 0.09, "Bi": 0.44}, "threshold_shift_V": 0.034, "largest_force_left_eV_per_angstrom": 0.056, "dopants": {"Bi": {"effective_coordination_number": 3.69, "oxygen_bond_angstrom": 2.184, "share_of_its_oxygens_on_Si": 0.28, "share_of_its_oxygens_on_Hf": 0.64}}, "Si_O_Si_bridges": 44, "oxygens_on_one_Si": 8, "O_O_bonds": 0}, "structure_from_the_learned_potentials": {"cell_angstrom": [10.5, 10.5, 30.0], "elements": "Si O Si Si Si O O O O Si O O Si O O O O O Si O O Si O O Si Si O Si O Si O O O O Si O O Si O Si O O O Si Si O Si Si Si O Si O O O Si O O O O O O O O Si O O O O O Si O O Hf O Hf O O O O O O Hf O O O Hf Hf O Hf O O Hf Hf Hf O O Hf O Hf O O Hf Hf Hf O Hf O O O Hf O O Hf Hf Hf O O O O O O Hf O O Hf O O O O O O O O O O Hf O O Hf Hf O O O O Bi O O O O Bi Bi O Bi O O Bi O Bi O O Bi O Bi O", "tags": "00001001110001000001110011011001110110111000011011000011100110111100100022121212221221212222211121112112212222112212212112211122222111111211111111111111111111111111", "positions_angstrom": [[8.664, 9.329, 6.394], [10.185, 8.838, 6.333], [7.684, 6.596, 6.247], [7.259, 2.282, 8.673], [8.911, 8.676, 11.274], [2.057, 10.131, 6.315], [5.978, 1.662, 7.879], [2.736, 5.752, 11.642], [4.922, 7.363, 12.004], [2.814, 2.392, 9.226], [9.453, 3.037, 5.4], [3.985, 9.291, 7.79], [4.941, 5.082, 6.42], [10.402, 0.322, 9.488], [10.035, 4.465, 7.649], [1.264, 8.725, 8.379], [8.048, 9.364, 7.914], [1.68, 3.224, 8.446], [7.469, 8.053, 8.713], [3.575, 9.376, 12.767], [3.625, 7.295, 9.703], [2.071, 9.865, 12.482], [6.226, 5.941, 5.904], [8.746, 0.332, 5.783], [5.279, 4.34, 9.31], [4.061, 6.402, 11.005], [8.416, 2.32, 7.557], [9.294, 1.016, 10.504], [4.221, 3.15, 9.343], [5.539, 1.998, 6.333], [4.389, 0.881, 6.063], [2.45, 5.808, 14.24], [10.242, 8.303, 10.422], [7.865, 1.452, 9.872], [3.386, 0.126, 7.104], [2.37, 2.13, 10.741], [0.427, 4.974, 10.047], [2.026, 5.938, 6.267], [8.789, 10.269, 11.386], [4.931, 8.999, 11.938], [6.795, 3.739, 9.239], [6.88, 1.986, 5.41], [7.811, 8.13, 5.646], [4.512, 8.522, 9.091], [0.859, 4.606, 8.563], [9.899, 2.292, 11.296], [2.921, 2.111, 12.265], [1.22, 8.806, 6.757], [2.018, 5.013, 12.922], [5.138, 5.25, 10.621], [9.922, 4.499, 6.02], [8.8, 5.603, 5.625], [1.813, 5.718, 7.868], [5.887, 7.891, 8.573], [9.981, 9.133, 13.878], [2.587, 3.488, 13.03], [6.179, 9.666, 12.686], [4.932, 5.23, 8.024], [3.539, 5.602, 5.802], [1.832, 9.699, 10.881], [2.025, 0.916, 12.954], [0.9, 5.006, 5.504], [4.815, 9.483, 10.378], [0.714, 9.408, 9.74], [7.755, 8.023, 10.326], [0.73, 1.121, 16.484], [4.967, 3.49, 6.109], [1.839, 7.519, 6.014], [0.392, 4.892, 12.82], [8.409, 1.913, 5.986], [7.998, 6.759, 7.861], [3.024, 1.074, 8.348], [6.187, 5.2, 23.074], [7.299, 3.45, 22.784], [4.563, 0.049, 20.448], [10.02, 10.448, 22.586], [9.687, 0.2, 13.723], [7.63, 1.701, 24.598], [6.847, 5.371, 17.02], [4.821, 1.698, 24.55], [10.019, 3.443, 22.582], [3.523, 10.447, 24.173], [3.404, 8.794, 20.687], [2.051, 10.447, 22.781], [7.301, 10.452, 22.784], [1.92, 8.643, 19.161], [0.936, 1.697, 23.063], [5.984, 5.2, 20.922], [0.937, 8.697, 23.066], [2.379, 8.698, 24.595], [2.378, 1.7, 24.589], [8.775, 3.447, 24.171], [0.937, 5.196, 23.064], [9.999, 3.319, 20.498], [8.706, 4.888, 20.171], [0.642, 6.844, 18.977], [6.188, 8.702, 23.072], [3.119, 6.97, 18.887], [9.784, 6.92, 20.426], [8.371, 7.01, 18.904], [4.771, 10.45, 22.59], [4.45, 7.004, 20.511], [1.955, 5.251, 19.238], [8.774, 10.45, 24.173], [7.632, 5.198, 24.6], [10.231, 10.011, 16.969], [10.073, 1.698, 24.542], [4.822, 5.199, 24.548], [2.05, 6.947, 22.782], [6.185, 1.701, 23.073], [4.448, 6.218, 16.279], [6.026, 10.404, 18.968], [3.524, 6.946, 24.174], [3.521, 3.447, 24.173], [9.834, 0.014, 20.444], [10.018, 6.946, 22.582], [4.821, 8.697, 24.545], [0.715, 0.001, 18.954], [2.378, 5.197, 24.594], [8.788, 1.771, 19.975], [5.866, 1.712, 20.992], [8.777, 6.948, 24.174], [7.631, 8.704, 24.599], [0.608, 1.645, 21.023], [4.721, 3.36, 20.501], [5.837, 7.024, 19.086], [4.77, 6.948, 22.589], [10.073, 5.196, 24.539], [4.77, 3.448, 22.59], [2.05, 3.449, 22.777], [10.073, 8.693, 24.542], [8.572, 0.88, 16.259], [0.664, 8.658, 20.844], [5.926, 8.73, 20.939], [3.466, 10.067, 18.52], [7.215, 8.648, 19.297], [0.674, 5.19, 20.944], [7.299, 6.951, 22.789], [4.907, 9.928, 17.14], [7.051, 5.404, 19.117], [8.673, 8.757, 20.72], [4.266, 8.816, 15.615], [1.352, 8.779, 17.206], [3.492, 1.805, 20.103], [7.44, 1.44, 18.04], [3.44, 5.066, 20.578], [8.688, 10.056, 18.501], [9.079, 8.201, 12.831], [6.541, 8.656, 17.177], [6.332, 7.096, 15.789], [5.717, 0.924, 13.841], [0.721, 3.507, 18.894], [2.631, 7.391, 15.678], [7.403, 2.14, 13.669], [1.068, 8.954, 13.397], [9.276, 1.982, 14.582], [9.79, 8.731, 15.418], [9.506, 4.381, 11.381], [3.07, 4.134, 17.899], [4.504, 1.822, 12.353], [4.849, 4.116, 16.764], [5.785, 3.708, 18.75], [1.957, 1.787, 18.178], [5.468, 1.207, 16.641]]}, "structure_after_r2SCAN": {"cell_angstrom": [10.5, 10.5, 30.0], "elements": "Si O Si Si Si O O O O Si O O Si O O O O O Si O O Si O O Si Si O Si O Si O O O O Si O O Si O Si O O O Si Si O Si Si Si O Si O O O Si O O O O O O O O Si O O O O O Si O O Hf O Hf O O O O O O Hf O O O Hf Hf O Hf O O Hf Hf Hf O O Hf O Hf O O Hf Hf Hf O Hf O O O Hf O O Hf Hf Hf O O O O O O Hf O O Hf O O O O O O O O O O Hf O O Hf Hf O O O O Bi O O O O Bi Bi O Bi O O Bi O Bi O O Bi O Bi O", "tags": "00001001110001000001110011011001110110111000011011000011100110111100100022121212221221212222211121112112212222112212212112211122222111111211111111111111111111111111", "positions_angstrom": [[8.664, 9.329, 6.394], [10.185, 8.838, 6.333], [7.684, 6.596, 6.247], [7.259, 2.282, 8.673], [8.91, 8.656, 11.263], [2.057, 10.131, 6.315], [5.978, 1.662, 7.879], [2.76, 5.777, 11.73], [4.961, 7.354, 11.998], [2.813, 2.392, 9.223], [9.453, 3.037, 5.4], [3.985, 9.291, 7.79], [4.941, 5.082, 6.42], [10.386, 0.302, 9.472], [10.035, 4.465, 7.649], [1.264, 8.725, 8.379], [8.048, 9.364, 7.914], [1.68, 3.224, 8.446], [7.469, 8.053, 8.713], [3.553, 9.31, 12.766], [3.624, 7.297, 9.721], [2.063, 9.84, 12.474], [6.226, 5.941, 5.904], [8.746, 0.332, 5.783], [5.275, 4.336, 9.308], [4.064, 6.403, 11.023], [8.416, 2.32, 7.557], [9.288, 0.996, 10.495], [4.221, 3.144, 9.344], [5.539, 1.998, 6.333], [4.389, 0.881, 6.063], [2.473, 5.655, 14.348], [10.24, 8.284, 10.412], [7.861, 1.442, 9.868], [3.386, 0.126, 7.104], [2.367, 2.104, 10.734], [0.443, 4.96, 10.057], [2.026, 5.938, 6.267], [8.789, 10.247, 11.379], [4.929, 8.987, 11.942], [6.794, 3.739, 9.238], [6.88, 1.986, 5.41], [7.811, 8.13, 5.646], [4.512, 8.522, 9.091], [0.859, 4.606, 8.563], [9.91, 2.258, 11.288], [2.949, 2.057, 12.242], [1.22, 8.806, 6.757], [2.068, 4.947, 12.971], [5.115, 5.236, 10.623], [9.922, 4.499, 6.02], [8.8, 5.603, 5.625], [1.813, 5.718, 7.868], [5.887, 7.891, 8.573], [9.958, 9.094, 13.87], [2.687, 3.442, 13.017], [6.157, 9.657, 12.722], [4.932, 5.23, 8.024], [3.539, 5.602, 5.802], [1.818, 9.692, 10.879], [2.04, 0.887, 12.959], [0.9, 5.006, 5.504], [4.816, 9.48, 10.384], [0.704, 9.398, 9.736], [7.752, 8.005, 10.323], [0.525, 0.943, 16.544], [4.967, 3.49, 6.109], [1.839, 7.519, 6.014], [0.449, 4.796, 12.851], [8.409, 1.913, 5.986], [7.998, 6.759, 7.861], [3.024, 1.074, 8.348], [5.911, 5.03, 23.184], [7.023, 3.28, 22.893], [4.332, -0.113, 20.545], [9.744, 10.278, 22.696], [9.658, 0.158, 13.737], [7.353, 1.531, 24.707], [6.505, 5.276, 17.097], [4.544, 1.528, 24.659], [9.743, 3.273, 22.691], [3.247, 10.278, 24.282], [3.151, 8.644, 20.804], [1.775, 10.277, 22.89], [7.024, 10.282, 22.894], [1.699, 8.474, 19.271], [0.659, 1.527, 23.172], [5.722, 5.036, 21.02], [0.661, 8.528, 23.175], [2.103, 8.529, 24.705], [2.102, 1.53, 24.698], [8.499, 3.278, 24.28], [0.661, 5.026, 23.174], [9.721, 3.138, 20.609], [8.426, 4.67, 20.21], [0.374, 6.69, 19.071], [5.912, 8.532, 23.182], [2.862, 6.792, 19.056], [9.529, 6.753, 20.523], [8.106, 6.837, 19.029], [4.495, 10.28, 22.699], [4.197, 6.84, 20.624], [1.678, 5.095, 19.344], [8.498, 10.28, 24.282], [7.355, 5.029, 24.709], [10.046, 9.837, 17.037], [9.797, 1.529, 24.652], [4.545, 5.029, 24.658], [1.773, 6.778, 22.891], [5.909, 1.531, 23.183], [4.115, 6.248, 16.456], [5.828, 10.272, 19.075], [3.247, 6.777, 24.283], [3.245, 3.278, 24.282], [9.608, -0.154, 20.538], [9.742, 6.777, 22.692], [4.545, 8.527, 24.655], [0.505, -0.164, 19.027], [2.102, 5.028, 24.704], [8.542, 1.577, 20.087], [5.599, 1.549, 21.101], [8.501, 6.778, 24.283], [7.355, 8.534, 24.709], [0.358, 1.466, 21.128], [4.471, 3.199, 20.604], [5.577, 6.884, 19.195], [4.494, 6.778, 22.699], [9.797, 5.026, 24.648], [4.494, 3.278, 22.7], [1.774, 3.28, 22.887], [9.797, 8.523, 24.651], [8.396, 0.66, 16.308], [0.415, 8.494, 20.942], [5.669, 8.581, 21.044], [3.271, 9.89, 18.621], [6.981, 8.492, 19.408], [0.386, 5.028, 21.045], [7.023, 6.781, 22.899], [4.719, 9.807, 17.241], [6.761, 5.243, 19.194], [8.423, 8.604, 20.828], [4.15, 8.776, 15.64], [1.194, 8.584, 17.286], [3.242, 1.648, 20.17], [7.243, 1.265, 18.076], [3.164, 4.859, 20.67], [8.48, 9.878, 18.572], [9.075, 8.168, 12.812], [6.337, 8.528, 17.278], [6.019, 7.013, 15.865], [5.648, 0.874, 13.881], [0.468, 3.31, 19.013], [2.409, 7.458, 15.55], [7.348, 2.06, 13.76], [1.054, 8.932, 13.395], [9.194, 1.862, 14.724], [9.771, 8.632, 15.394], [9.551, 4.338, 11.411], [2.721, 4.034, 17.924], [4.522, 1.719, 12.304], [4.5, 4.104, 16.811], [5.443, 3.599, 18.81], [1.728, 1.65, 18.278], [5.337, 1.058, 16.731]]}, "run_times": ["melt and quench of 2 cells with the learned potential PET-MAD, 64 runs (164 atoms): 2,056 to 6,137 s each on 4 vCPUs (AMD EPYC, Intel Xeon).", "r²SCAN relaxation, 128 runs (164 atoms): 102 to 1,683 s each on 16 vCPUs (AMD EPYC, Intel Xeon).", "HSE06 single point, 4 runs (164 atoms): 392 to 1,036 s each on 16 vCPUs (AMD EPYC, Intel Xeon)."]}